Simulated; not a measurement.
{"material": "amorphous ScTaO₄ on GaN", "family": "amorphous insulators on GaN and silicon carbide", "design": {"channel": "GaN", "host": "Sc", "guest": "Ta", "share": 0.5, "nitrogen": 0}, "what": "one cell of amorphous ScTaO₄", "formula": "Sc17Ta17O68", "method": "Quenched from the melt with the learned potential PET-MAD, which also gave the vibrations, and relaxed with its cell in r²SCAN (our DFT code). The gap with vibrations is from one snapshot, so its difference from the gap at rest is noisy. A gap is at Γ. It passes over one filled level for every 20 anions, and up to as many empty ones that are spread over fewer than ten atoms. The optical permittivity is from r²SCAN in VASP.", "check_against_measurements": {"summary": "Barriers for holes were compared with 18 photoemission values from three groups, mostly of simple oxides on GaN. A change of insulator within one group's values was 0.63 eV off, against 1.03 eV for predicting no change, but among the metal oxides alone it was hardly better than predicting no change. Barriers for electrons failed the same check (1.6 eV off, no better than no change), and oxynitrides, the interface's own dipole and the other properties are unchecked.", "properties": {"barrier for holes": {"bar": "missed, with an error in a change of 0.63 eV, where 0.5 was allowed and predicting no change gives 1.03", "least_change_taken_as_resolved": "0.65 eV"}}, "failed": {"barrier for electrons": "an error in a change of 1.63 eV, against a bar of 0.50 and 1.60 for predicting no change"}}, "known_limit": "Against 12 measured cases on GaN and SiC, ten of this method's conduction edges were within about 0.8 eV, as often high as low. MgO's was about 3 eV too low, and that of an oxide of Al and Ti 1.5 eV too high. So a change in the barrier for electrons between insulators was no better than predicting none.", "caveats": ["By our own rule, a cell is partly crystallised if its cations' strongest Bragg peak is over half a perfect crystal's. Glassy ones have 0.15 to 0.4 of it, and some lie between.", "The hybrid's gaps of these glasses can miss those of real films by about 2 eV either way. Silica's is 9.9 eV against a measured 8.9 (Afanas'ev and Stesmans, 2000), and MgO's barriers on GaN are 2.3 eV for holes and 0.1 for electrons, against a measured 1.2 and 2.8 (Supardan and colleagues, 2019)."], "quench_ps": 14.1, "partly_crystallised": false, "density_g_cm3": 5.406, "optical_permittivity_zz": 3.777, "gap_ev": {"r2scan": 4.057, "hse06": 5.12, "dielectric_dependent_pbe0": 6.027, "dielectric_dependent_pbe0_with_vibrations": 5.628}, "cations": {"Sc": {"anions_around": 6.0, "median_bond_angstrom": 2.109}, "Ta": {"anions_around": 5.529, "median_bond_angstrom": 1.948}}, "largest_force_left_ev_angstrom": 0.034, "structure_from_learned_potential": {"lattice_angstrom": [[11.467, 0.0, 0.0], [0.0, 11.467, 0.0], [0.0, 0.0, 11.467]], "sites_fractional": [["Sc", 0.049, 0.96, 0.3872], ["O", 0.7348, 0.644, 0.1968], ["Ta", 0.7693, 0.7886, 0.7728], ["O", 0.6958, 0.7605, 0.4099], ["Ta", 0.1984, 0.6905, 0.0006], ["O", 0.6563, 0.062, 0.5362], ["O", 0.5195, 0.8092, 0.1783], ["Ta", 0.6413, 0.2235, 0.6077], ["O", 0.4862, 0.9556, 0.7719], ["O", 0.9041, 0.2864, 0.2991], ["O", 0.0879, 0.44, 0.847], ["Sc", 0.6065, 0.0388, 0.877], ["O", 0.9025, 0.6894, 0.0242], ["O", 0.1706, 0.0955, 0.1746], ["O", 0.9516, 0.3912, 0.5397], ["Ta", 0.4115, 0.4984, 0.0872], ["Ta", 0.9463, 0.8018, 0.1379], ["Ta", 0.5862, 0.5901, 0.7895], ["Sc", 0.9857, 0.5837, 0.8792], ["Sc", 0.9554, 0.8561, 0.597], ["O", 0.0843, 0.4869, 0.359], ["O", 0.8727, 0.9382, 0.4387], ["O", 0.4618, 0.5239, 0.7161], ["O", 0.3284, 0.5575, 0.9415], ["O", 0.2264, 0.9817, 0.4014], ["O", 0.7175, 0.3684, 0.6584], ["O", 0.7425, 0.9302, 0.8391], ["O", 0.7482, 0.4954, 0.3912], ["O", 0.6264, 0.2561, 0.2495], ["Sc", 0.1462, 0.39, 0.0039], ["O", 0.2868, 0.9482, 0.6324], ["Ta", 0.3499, 0.8744, 0.7692], ["Ta", 0.716, 0.929, 0.4638], ["Sc", 0.7899, 0.3906, 0.8193], ["O", 0.0836, 0.7972, 0.481], ["O", 0.3134, 0.176, 0.4743], ["O", 0.0241, 0.2954, 0.0858], ["Sc", 0.2814, 0.824, 0.5028], ["Sc", 0.0029, 0.1362, 0.1999], ["O", 0.3251, 0.8105, 0.9344], ["Sc", 0.2592, 0.4641, 0.3098], ["O", 0.8463, 0.1553, 0.1226], ["O", 0.492, 0.2794, 0.5938], ["Sc", 0.1952, 0.0878, 0.5764], ["O", 0.9858, 0.9501, 0.2204], ["O", 0.6566, 0.9663, 0.3087], ["O", 0.125, 0.5758, 0.5969], ["O", 0.5438, 0.6103, 0.0414], ["Ta", 0.7482, 0.3342, 0.3167], ["Ta", 0.6441, 0.9269, 0.149], ["O", 0.4625, 0.1416, 0.9409], ["O", 0.1448, 0.2759, 0.5708], ["O", 0.7653, 0.8536, 0.6128], ["O", 0.6942, 0.6382, 0.6756], ["O", 0.7918, 0.8741, 0.1155], ["Ta", 0.3261, 0.3163, 0.575], ["O", 0.4236, 0.8056, 0.4233], ["O", 0.3234, 0.7376, 0.672], ["O", 0.9287, 0.7686, 0.7572], ["Ta", 0.0828, 0.6248, 0.4518], ["Sc", 0.7469, 0.572, 0.0346], ["O", 0.4264, 0.5357, 0.2521], ["O", 0.0578, 0.133, 0.3741], ["O", 0.2657, 0.4323, 0.1324], ["O", 0.0439, 0.9973, 0.5836], ["O", 0.3343, 0.6976, 0.1176], ["O", 0.3359, 0.4256, 0.4604], ["O", 0.9051, 0.5037, 0.7333], ["Ta", 0.7929, 0.6514, 0.3442], ["O", 0.2608, 0.4187, 0.6922], ["Sc", 0.0454, 0.3103, 0.4143], ["Sc", 0.0761, 0.415, 0.6724], ["O", 0.2301, 0.2485, 0.9432], ["Sc", 0.5168, 0.2029, 0.1244], ["O", 0.3995, 0.1394, 0.2311], ["Sc", 0.4049, 0.7104, 0.2899], ["O", 0.4901, 0.3643, 0.061], ["O", 0.8204, 0.2511, 0.9092], ["O", 0.7269, 0.2665, 0.4634], ["Ta", 0.8619, 0.3011, 0.0577], ["O", 0.4963, 0.7235, 0.8399], ["O", 0.7171, 0.6877, 0.8936], ["Ta", 0.3176, 0.1438, 0.8646], ["O", 0.0995, 0.8053, 0.0705], ["O", 0.1512, 0.6788, 0.8444], ["O", 0.6512, 0.4722, 0.8848], ["O", 0.2362, 0.6594, 0.3774], ["O", 0.9087, 0.6368, 0.4842], ["O", 0.6288, 0.0717, 0.0777], ["O", 0.649, 0.1594, 0.7551], ["Sc", 0.8229, 0.494, 0.5779], ["O", 0.9445, 0.7122, 0.2771], ["O", 0.2525, 0.9953, 0.8523], ["Sc", 0.296, 0.5771, 0.7549], ["O", 0.2015, 0.2942, 0.3118], ["O", 0.7646, 0.4086, 0.1476], ["O", 0.5673, 0.8863, 0.9885], ["Ta", 0.2567, 0.1347, 0.3058], ["O", 0.8735, 0.4682, 0.9629], ["O", 0.3072, 0.1819, 0.7072], ["Ta", 0.4697, 0.7574, 0.0107], ["O", 0.1026, 0.5669, 0.0399]]}, "structure_after_r2scan": {"lattice_angstrom": [[11.614, 0.031, -0.006], [0.031, 11.356, -0.034], [-0.006, -0.034, 11.479]], "sites_fractional": [["Sc", 0.0509, 0.9525, 0.3892], ["O", 0.7334, 0.6423, 0.194], ["Ta", 0.7594, 0.7899, 0.7784], ["O", 0.7019, 0.7555, 0.4135], ["Ta", 0.1892, 0.6916, 0.0091], ["O", 0.6626, 0.0623, 0.5371], ["O", 0.5151, 0.8094, 0.1814], ["Ta", 0.6441, 0.2245, 0.6043], ["O", 0.4628, 0.9831, 0.788], ["O", 0.9132, 0.2751, 0.2953], ["O", 0.105, 0.4615, 0.8327], ["Sc", 0.5994, 0.0508, 0.8814], ["O", 0.9046, 0.6942, 0.0191], ["O", 0.1761, 0.0834, 0.1704], ["O", 0.9609, 0.3723, 0.5397], ["Ta", 0.4054, 0.5014, 0.0867], ["Ta", 0.9403, 0.8054, 0.138], ["Ta", 0.5706, 0.605, 0.8224], ["Sc", 0.9854, 0.5938, 0.8655], ["Sc", 0.9553, 0.8595, 0.6057], ["O", 0.089, 0.478, 0.3601], ["O", 0.8767, 0.9379, 0.4437], ["O", 0.4493, 0.5312, 0.7566], ["O", 0.3041, 0.5505, 0.9478], ["O", 0.2276, 0.9677, 0.3991], ["O", 0.7186, 0.3701, 0.6545], ["O", 0.7256, 0.9365, 0.8348], ["O", 0.7528, 0.488, 0.383], ["O", 0.6293, 0.262, 0.2471], ["Sc", 0.157, 0.3985, 0.992], ["O", 0.2962, 0.9415, 0.6305], ["Ta", 0.3449, 0.8734, 0.7773], ["Ta", 0.722, 0.926, 0.4664], ["Sc", 0.7885, 0.3976, 0.814], ["O", 0.0771, 0.7901, 0.4881], ["O", 0.3184, 0.1652, 0.4692], ["O", 0.0368, 0.2984, 0.0727], ["Sc", 0.2812, 0.8104, 0.5112], ["Sc", 0.0109, 0.1315, 0.1939], ["O", 0.3117, 0.822, 0.9474], ["Sc", 0.259, 0.4563, 0.3081], ["O", 0.8617, 0.1534, 0.1073], ["O", 0.4982, 0.2832, 0.5821], ["Sc", 0.2034, 0.0803, 0.5762], ["O", 0.9802, 0.9516, 0.223], ["O", 0.6584, 0.9623, 0.3125], ["O", 0.1243, 0.5695, 0.5984], ["O", 0.5211, 0.6173, 0.0115], ["Ta", 0.7578, 0.3275, 0.3102], ["Ta", 0.6421, 0.9331, 0.1507], ["O", 0.4602, 0.1508, 0.9514], ["O", 0.1531, 0.2659, 0.5665], ["O", 0.769, 0.8539, 0.6153], ["O", 0.6637, 0.6623, 0.7], ["O", 0.7863, 0.8771, 0.1135], ["Ta", 0.3323, 0.3084, 0.5674], ["O", 0.424, 0.7911, 0.435], ["O", 0.3098, 0.7314, 0.6841], ["O", 0.919, 0.7651, 0.7644], ["Ta", 0.0836, 0.6184, 0.4532], ["Sc", 0.7619, 0.5741, 0.0316], ["O", 0.4258, 0.5366, 0.249], ["O", 0.0676, 0.124, 0.3697], ["O", 0.2672, 0.4252, 0.1318], ["O", 0.0506, 0.9953, 0.585], ["O", 0.3284, 0.6976, 0.1212], ["O", 0.3397, 0.4203, 0.454], ["O", 0.904, 0.5034, 0.7234], ["Ta", 0.7947, 0.6471, 0.3407], ["O", 0.2667, 0.4127, 0.6821], ["Sc", 0.0533, 0.2985, 0.4102], ["Sc", 0.0839, 0.4042, 0.6674], ["O", 0.2339, 0.2524, 0.9227], ["Sc", 0.515, 0.2075, 0.1254], ["O", 0.4033, 0.1293, 0.2298], ["Sc", 0.4034, 0.7103, 0.2934], ["O", 0.4933, 0.3726, 0.0618], ["O", 0.8316, 0.2553, 0.8967], ["O", 0.7371, 0.2666, 0.4606], ["Ta", 0.8771, 0.3014, 0.0458], ["O", 0.4817, 0.7565, 0.8434], ["O", 0.7092, 0.7037, 0.9121], ["Ta", 0.3245, 0.139, 0.858], ["O", 0.0951, 0.8089, 0.0818], ["O", 0.1423, 0.6923, 0.8531], ["O", 0.6606, 0.4824, 0.8937], ["O", 0.2329, 0.6576, 0.379], ["O", 0.9116, 0.6201, 0.4756], ["O", 0.6359, 0.0818, 0.0852], ["O", 0.6414, 0.1681, 0.7541], ["Sc", 0.8325, 0.4725, 0.5642], ["O", 0.9402, 0.713, 0.2745], ["O", 0.2409, 0.998, 0.845], ["Sc", 0.2753, 0.5689, 0.764], ["O", 0.2067, 0.2838, 0.3078], ["O", 0.7827, 0.4047, 0.1433], ["O", 0.5536, 0.9049, 0.9986], ["Ta", 0.2607, 0.1214, 0.3025], ["O", 0.8838, 0.4724, 0.9526], ["O", 0.3205, 0.1783, 0.701], ["Ta", 0.4556, 0.7747, 0.0177], ["O", 0.0953, 0.5672, 0.0449]]}, "run_times": ["r²SCAN and HSE06 on the channel's crystal in our DFT code (4 atoms): 11 s on 16 vCPUs (Intel Xeon).", "melt, quench and vibrations of the glass with PET-MAD, 6 runs (102 atoms): 1,487 to 1,581 s each on 4 vCPUs (AMD EPYC).", "r²SCAN relaxation of the glass in our DFT code, 6 runs (102 atoms): 207 to 460 s each on 16 vCPUs (AMD EPYC).", "levels of the glass in our DFT code, once with HSE06 and twice with dielectric-dependent PBE0, 6 runs (102 atoms): 228 to 411 s each on 16 vCPUs (AMD EPYC).", "melt and quench of the insulator on the channel with PET-MAD, 10 runs (285 atoms): 631 to 4,311 s each on 16 vCPUs (AMD EPYC, Intel Xeon).", "r²SCAN relaxation of the stack in our DFT code, 10 runs (375 atoms): 412 to 736 s each on 16 vCPUs (AMD EPYC, Intel Xeon)."]}